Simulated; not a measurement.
{"formula": "RhPd2Pt8", "space_group": "C2/m", "property": "magnetocrystalline anisotropy and orbital moments", "method": {"name": "r²SCAN with spin–orbit coupling, in the projected form, by second variation, summed by tetrahedra, without the spins' canting", "program": "dft", "known_error": "On 20 ferromagnetic metals in our tests, given their measured structures and orders, it had the measured easy direction for 16 and the anisotropy constant within a factor of two for 10, but another order can reverse its sign. r²SCAN has no unique form for spins that can tilt. On 60 random magnets with small cells, in the DFT code but with smearing, older PAW data and coarser k-meshes, the spin–orbit part in its multicollinear form, which we trust less, differed from the projected form's by a median of 21%, and had the other sign for 6."}, "notes": ["The anisotropy field is 2K/M, the magnetic hardness is √(K/μ₀M²), and the bound on the energy product is for a coercivity as large as that field.", "With so heavy an element, second variation can be a third off a self-consistent result.", "The anisotropy is for 0 K, and includes the dipolar energy. We haven't tested the orbital moments against measurements.", "An element's sites are numbered as they come in the structure.", "The remaining notes are on the crystal's structure and ground state.", "The magnetic orders were compared without spin–orbit coupling, which is strong on Rh, and can change which is lowest.", "r²SCAN can give a metal moments that are too large, or that the real one lacks, and can choose the wrong order."], "values": {"anisotropy_constant_MJ_per_m3": 1.75, "anisotropy_energy_meV_per_magnetic_atom": 1.8, "easy_axis": "[0.14 0 1]", "hard_axis": "b", "direction_is_clear_of_the_k_point_error": true, "anisotropy_field_T": 13, "magnetic_hardness_parameter": 4.51, "bound_on_the_energy_product_kJ_per_m3": 21, "spin_magnetisation_T": 0.33, "orbital_moments_μB": {"spins along [0.14 0 1]": {"Rh": -0.003, "Pd": -0.007, "Pt1": 0.094, "Pt2": 0.089, "Pt3": 0.099, "Pt4": 0.089}, "spins along [1 0 −0.14]": {"Rh": 0.001, "Pd": -0.005, "Pt1": 0.085, "Pt2": 0.098, "Pt3": 0.107, "Pt4": 0.075}}}, "structure": {"cell": {"a": 14.179, "b": 3.914, "c": 6.209, "beta": 105.14}, "sites": [["Rh", "2a", 0, 0, 0], ["Pd", "4i", 0.2738, 0, 0.3657], ["Pt", "4i", 0.0901, 0, 0.448], ["Pt", "4i", 0.1812, 0, 0.9101], ["Pt", "4i", 0.365, 0, 0.8218], ["Pt", "4i", 0.4544, 0, 0.2723]], "relaxed_in": "r²SCAN", "starting_structure": "a calculated one from the Alexandria database"}, "ground_state": {"method": "r²SCAN", "program": "dft", "energy_above_hull_meV_per_atom": 7, "magnetic_order": "ferromagnetic"}, "notes_on_the_results": {"notes": ["Spin–orbit coupling is added to the collinear state by second variation. In r²SCAN the spin moments within atomic spheres are Rh 1.09, Pd 0.31, Pt1 0.36, Pt2 0.38, Pt3 0.43, Pt4 0.40 μB. The magnetic atoms are taken to be those of Rh.", "The easiest direction is [0.14 0 1]. Spins along [1 0 −0.14] cost 1.81 meV per magnetic atom more, and along b, the hardest, 2.10. The barrier between the first two is K = 1.75 MJ/m³, to within about 0.20 from the k-points and how they are summed.", "In meV per magnetic atom, the energy along [1 0 −0.14] less that along [0.14 0 1] is made of +1.50 from spin–orbit coupling in second variation with smearing, +0.32 from removing the smearing and +0.00 from the dipolar fields between the atoms (without a sample's shape). Half the change in each element's spin–orbit energy is Rh −0.42, Pd −0.41, Pt +1.60. That splits what two elements cause together equally between them, and would add up to the first part if second order were exact. Here the shares add up to +0.77, which is far from it, so they are at best a rough guide to which element causes the anisotropy.", "Orbital moments are means over a site's atoms, projected on orthogonalised (Löwdin) atomic orbitals, in second variation, and positive where parallel to the atom's spin.", "The dipolar part is summed over the spin density of the run without spin–orbit coupling. It leaves out each atom's field on itself, taking an atom to be all the points that lie nearest to it.", "In its projected form, r²SCAN sees the spin density only along the direction that is being tested, so a tilt of the spins away from that direction has no exchange field. Symmetry lets the spins cant when they lie along some of these directions. The projected form leaves out the energy of that canting, which can exceed the whole anisotropy, and reverse its sign.", "The finest k-mesh has 6,075 points. The directions' energies are summed on it by tetrahedra, which have no smearing but converge more slowly with the k-mesh. The density, the spin and orbital moments and the elements' shares have a Gaussian smearing of 0.1 eV. The PAW data and the cutoff, of 627 eV, are the defaults of the DFT code."]}, "run_times": {"this_property": ["r²SCAN single point (11 atoms, 225 k-points, spin-polarised): 40 s on 8 vCPUs (Intel Xeon).", "NumPy and SciPy, dipolar sum over the spin density: 6 s on 8 vCPUs (Intel Xeon).", "r²SCAN single point with force-theorem magnetic anisotropy, continued from the converged state, 2 runs (11 atoms, 225 k-points, spin-polarised): 7.1 min (1,800-point k-mesh for the non-self-consistent bands) and 15 min (6,075-point k-mesh for the non-self-consistent bands) on 8 vCPUs (Intel Xeon).", "Together these used 3.1 vCPU-hours."]}}